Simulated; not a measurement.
{"molecule": "FeO(OH)2", "what": "How dihydroxooxoiron ionises, takes up an electron and breaks into ions, in the gas", "formula": "H2FeO3", "ligands": {"OH": "hydroxo"}, "about": "Each species is calculated as one molecule in vacuum, in its lowest form found. Molecules are chosen to fill series, and some have never been made.", "series": ["The ions of MO(OH)2, in the gas", "The ions of Fe(O)X2, in the gas", "The ions of FeO(OH)ₙ, in the gas", "Ions by the loss of O from MO(OH)2, in the gas", "Ions by the loss of O from Fe(O)X2, in the gas", "Ions by the loss of O from FeO(OH)ₙ, in the gas", "Ions by the loss of OH from MO(OH)2, in the gas", "Ions by the loss of X from Fe(O)X2, in the gas"], "method": {"program": "PySCF 2.15.1, with density fitting. Our own code converges most of its orbitals, by direct minimisation, moves the atoms, and does some of its sums in a faster order.", "structures": "Relaxed in ωB97X-D3(BJ) and def2-TZVP (def2-SVP on C and H past 12 atoms), with core potentials beyond Kr, and with diffuse s and p functions for an anion. Differences of its forces gave the harmonic vibrations. Hirshfeld's charges and spins rest on spherical, spin-restricted Hartree–Fock atoms in their ground configurations, with fractional fillings.", "search": "A neutral's shapes, conformers and spins were searched with the learned potential OrbMol-v2, and then with DFT. Each ion was relaxed in its likely spins, first in def2-SVP, from the neutral's structure, from forms that the potential proposed and, with up to 8 atoms, from stretched and bent ones. It's the lowest form that any start reached, even if its bonds changed. Other isomers weren't searched for, and may lie lower.", "energies": "Differences of single points on those structures, with all electrons and scalar relativity (X2C), in x2c-TZVPPall with diffuse s, p and d functions (on H, x2c-TZVPall with a diffuse s). Each electronic state is the lowest found in ωB97X-D3(BJ), and the other methods start from it. Open shells are unrestricted, and so is a singlet where that was found to lower it. The main method is ωB97M-V, whose VV10 term is added after convergence, and B2GP-PLYP is a double hybrid. Each species has the spin that is lowest in ωB97M-V, unless all three other functionals put another lower. PBE0, and r²SCAN more so, tend to spread a hole or an extra electron too widely, which makes such ions too stable. An anion counts only if it holds its electron, in ωB97M-V and at its own structure, since the energy of one that doesn't depends on the basis.", "CCSD(T)": "On BHandHLYP's determinant of the same state, in x2c-QZVPPall with diffuse s to f functions (on H, x2c-TZVPPall with diffuse s and p). The empty orbitals are cut to the natural ones with fillings over about 10⁻⁴, and MP2 adds the rest. The valence is correlated, with the outer core of groups 1 to 12 and the filled d shell of groups 13 and 14. It isn't extrapolated to a complete basis.", "shared_terms": "Every method's value includes the same spin–orbit shift, from two-component X2C with Boettger's screening, in a split-valence basis, with 30% exact and 70% non-collinear Slater exchange, whose spin part is scaled where a transition metal's spin would otherwise change. In tests that scaling itself lowered a state by up to 0.14 eV (2% of an ionisation energy), and which states had it isn't recorded. The shift can also miss much of a degenerate level's lowering, which matters most in small radicals of heavy metals. Adiabatic values and thresholds are for 0 K, with the same unscaled zero-point energies. Vertical ones have none. An affinity is positive where the anion lies below the neutral.", "neutrals_whose_search_was_refined_in_PBE0-D3(BJ)_in_dft": ["OH"]}, "checks_against_measurements": ["On 24 measured vertical ionisation energies of transition metals' compounds (d⁰ and d¹⁰ halides and oxides, metallocenes and two carbonyls), ωB97M-V is off by a mean of 0.22 eV (2.3%), which passes the limit of 5% that was set beforehand, as do its trends. It had no case like this one, so this counts as unchecked.", "On 23 measured adiabatic ionisation energies of transition metals' compounds (small oxides, carbonyls, Cp compounds and three monofluorides), ωB97M-V is off by a mean of 0.22 eV (2.9%), which passes the limit of 5% that was set beforehand, as do its trends. It had no case like this one, so this counts as unchecked.", "On 36 measured adiabatic electron affinities of transition metals' compounds (mostly oxides and carbonyls, with only two halides), ωB97M-V is off by a mean of 0.20 eV (9.8%), which passes the limit of 12% that was set beforehand, as do its trends. It had no case like this one, so this counts as unchecked.", "On 14 measured vertical detachment energies (two thirds of them of metal halides' closed-shell anions), ωB97M-V is off by a mean of 0.13 eV (2.7%), but that is too few to judge. It gave no value for 1 more. Its mean signed error is -2.0%, and its largest is 0.22 eV. Its differences between related molecules are 17% off, and 5 of the 5 that are clearly not zero have the right sign. The other methods' mean errors are PBE0-D3(BJ) 11.1% on 14, r²SCAN-D4 15.0% on 14, B2GP-PLYP-D3(BJ) 5.4% on 14, CCSD(T) 1.2% on 14.", "On 16 measured thresholds of dissociative ionisation (of halomethanes, three hydrides and three carbonyls), ωB97M-V is off by a mean of 0.25 eV (2.1%), which passes the limit of 3% that was set beforehand, as do its trends. It had no case like this one, so this counts as unchecked.", "Vertical affinities and the other thresholds have no check of their own."], "check_of_the_search": "120 of these molecules, of up to 25 atoms, were drawn at random and calculated again from other starts, with twice the search. Of 63 main-group ones, 59 kept their ionisation energies and adiabatic affinity within 0.05 eV (about 0.5% of an ionisation energy), and in 1 a value changed by over 0.2 eV or only one search found the ion. Of 57 with a transition metal, 54 kept their ionisation energies and adiabatic affinity within 0.05 eV (about 0.5% of an ionisation energy), and in none a value changed by over 0.2 eV or only one search found the ion.", "check_in_a_second_code": "Psi4 1.11 repeated ωB97M-V's single points for 56 small molecules drawn at random, from its own first guess and with no search for the electronic state. Of 99 adiabatic ionisation energies and affinities, 88 agree within 0.02 eV (about 0.2% of an ionisation energy, or 1% of an affinity), and 9 differ by over 0.1 eV. In 8 of those Psi4's total energies are the higher, as they would be if it stopped in a higher state. The median difference is 0.3 meV. ", "doubts": ["Some of these results are doubtful; see the notes after them."], "ionisation": {"vertical_ionisation_energy": {"eV": {"ωB97M-V": 10.46, "PBE0-D3(BJ)": 10.29, "r²SCAN-D4": 9.99, "B2GP-PLYP-D3(BJ)": 10.09, "CCSD(T)": 10.38}, "agreement": "They agree on its sign, and span 0.47 eV (4% of ωB97M-V's).", "of_which_eV": {"spin–orbit": 0.0}}, "adiabatic_ionisation_energy": {"eV": {"ωB97M-V": 10.19, "PBE0-D3(BJ)": 10.04, "r²SCAN-D4": 9.74, "B2GP-PLYP-D3(BJ)": 9.8, "CCSD(T)": 10.11}, "agreement": "They agree on its sign, and span 0.45 eV (4% of ωB97M-V's).", "of_which_eV": {"zero-point": -0.05, "spin–orbit": 0.0}}, "the_ion's_relaxation_from_the_neutral's_structure_in_ωB97M-V_eV": -0.22, "the_orbital_that_is_emptied_in_ωB97M-V": {"percent_on": {"O 2p": 88, "Fe 3d": 10}, "rms_radius_Å": 1.2, "without_that_electron_it_is_a": "quartet"}}, "attachment": {"vertical_electron_affinity": {"eV": {"ωB97M-V": 2.35, "PBE0-D3(BJ)": 2.09, "r²SCAN-D4": 1.91, "B2GP-PLYP-D3(BJ)": 2.73, "CCSD(T)": 2.21}, "agreement": "They agree on its sign, and span 0.82 eV (35% of ωB97M-V's).", "of_which_eV": {"spin–orbit": 0.0}}, "adiabatic_electron_affinity": {"eV": {"ωB97M-V": 2.85, "PBE0-D3(BJ)": 2.59, "r²SCAN-D4": 2.09, "B2GP-PLYP-D3(BJ)": 3.65, "CCSD(T)": 2.74}, "agreement": "They agree on its sign, and span 1.56 eV (55% of ωB97M-V's).", "of_which_eV": {"zero-point": 0.04, "spin–orbit": 0.0}}, "anion's_vertical_detachment_energy": {"eV": {"ωB97M-V": 3.36, "PBE0-D3(BJ)": 3.18, "r²SCAN-D4": 2.89, "B2GP-PLYP-D3(BJ)": 3.73, "CCSD(T)": 3.47}, "agreement": "They agree on its sign, and span 0.84 eV (25% of ωB97M-V's).", "of_which_eV": {"spin–orbit": 0.0}}, "the_ion's_relaxation_from_the_neutral's_structure_in_ωB97M-V_eV": -0.47, "the_extra_electron's_orbital_in_the_relaxed_anion_in_ωB97M-V": {"percent_on": {"O 2p": 90, "Fe 3d": 8}, "rms_radius_Å": 1.2, "without_that_electron_it_is_a": "quintet"}}, "breaking": {"a_threshold_is": "The least energy that an electron has to bring, for two parts at rest in their lowest forms. An ion can appear later than that, since no barrier or rate of breaking is calculated, and attachment happens only at the molecule's resonances, which aren't calculated either. A negative threshold means that the step gives out energy. To break a bond into neutrals or an ion pair, an electron usually has to excite the molecule first, which can take several eV more than the energy given. Only the breaks that are listed were calculated, and another, such as one within a ligand or the loss of H2 or HX, may need less.", "breaks": [{"parts": [{"species": "Fe(OH)2", "name": "dihydroxoiron", "spins": {"Fe(OH)2": "quintet", "Fe(OH)2⁺": "sextet", "Fe(OH)2⁻": "quartet"}, "in_ωB97M-V_eV": {"adiabatic ionisation energy": 9.17, "adiabatic electron affinity": 1.07}}, {"species": "O", "name": "oxygen atom", "spins": {"O": "triplet", "O⁺": "quartet", "O⁻": "doublet"}, "in_ωB97M-V_eV": {"adiabatic ionisation energy": 13.79, "adiabatic electron affinity": 1.47}}], "thresholds": [{"bond dissociation energy at 0 K": "FeO(OH)2 → Fe(OH)2 + O", "eV": {"ωB97M-V": 2.48, "PBE0-D3(BJ)": 2.76, "r²SCAN-D4": 3.88, "B2GP-PLYP-D3(BJ)": 1.79, "CCSD(T)": 3.02}, "agreement": "They agree on its sign, and span 2.09 eV (84% of ωB97M-V's).", "of_which_eV": {"zero-point": -0.14, "spin–orbit": 0.0}}, {"dissociative ionisation": "e⁻ + FeO(OH)2 → Fe(OH)2⁺ + O + 2 e⁻", "eV": {"ωB97M-V": 11.65, "PBE0-D3(BJ)": 11.73, "r²SCAN-D4": 12.51, "B2GP-PLYP-D3(BJ)": 10.95, "CCSD(T)": 11.99}, "agreement": "They agree on its sign, and span 1.56 eV (13% of ωB97M-V's).", "of_which_eV": {"zero-point": -0.15, "spin–orbit": 0.0}, "dissociation_energy_of_FeO(OH)2⁺_into_these_in_ωB97M-V_eV": 1.46}, {"dissociative ionisation": "e⁻ + FeO(OH)2 → Fe(OH)2 + O⁺ + 2 e⁻", "eV": {"ωB97M-V": 16.27, "PBE0-D3(BJ)": 16.59, "r²SCAN-D4": 17.57, "B2GP-PLYP-D3(BJ)": 15.44, "CCSD(T)": 16.52}, "agreement": "They agree on its sign, and span 2.13 eV (13% of ωB97M-V's).", "of_which_eV": {"zero-point": -0.14, "spin–orbit": 0.0}, "dissociation_energy_of_FeO(OH)2⁺_into_these_in_ωB97M-V_eV": 6.08}, {"dissociative attachment": "e⁻ + FeO(OH)2 → Fe(OH)2⁻ + O", "eV": {"ωB97M-V": 1.41, "PBE0-D3(BJ)": 1.8, "r²SCAN-D4": 2.73, "B2GP-PLYP-D3(BJ)": 0.97, "CCSD(T)": 2.01}, "agreement": "They agree on its sign, and span 1.76 eV (125% of ωB97M-V's).", "of_which_eV": {"zero-point": -0.16, "spin–orbit": 0.0}, "dissociation_energy_of_FeO(OH)2⁻_into_these_in_ωB97M-V_eV": 4.27}, {"dissociative attachment": "e⁻ + FeO(OH)2 → Fe(OH)2 + O⁻", "eV": {"ωB97M-V": 1.01, "PBE0-D3(BJ)": 1.39, "r²SCAN-D4": 2.39, "B2GP-PLYP-D3(BJ)": 0.41, "CCSD(T)": 1.63}, "agreement": "They agree on its sign, and span 1.98 eV (196% of ωB97M-V's).", "of_which_eV": {"zero-point": -0.14, "spin–orbit": 0.0}, "dissociation_energy_of_FeO(OH)2⁻_into_these_in_ωB97M-V_eV": 3.87}, {"ion pair": "e⁻ + FeO(OH)2 → Fe(OH)2⁺ + O⁻ + e⁻", "eV": {"ωB97M-V": 10.19, "PBE0-D3(BJ)": 10.36, "r²SCAN-D4": 11.02, "B2GP-PLYP-D3(BJ)": 9.58, "CCSD(T)": 10.59}, "agreement": "They agree on its sign, and span 1.44 eV (14% of ωB97M-V's).", "of_which_eV": {"zero-point": -0.15, "spin–orbit": 0.0}}]}, {"parts": [{"species": "FeO(OH)", "name": "hydroxooxoiron", "spins": {"FeO(OH)": "sextet", "FeO(OH)⁺": "quintet", "FeO(OH)⁻": "quintet"}, "in_ωB97M-V_eV": {"adiabatic ionisation energy": 9.76, "adiabatic electron affinity": 2.21}}, {"species": "OH", "name": "hydroxyl radical", "spins": {"OH": "doublet", "OH⁺": "triplet", "OH⁻": "singlet"}, "in_ωB97M-V_eV": {"adiabatic ionisation energy": 12.98, "adiabatic electron affinity": 1.7}}], "thresholds": [{"bond dissociation energy at 0 K": "FeO(OH)2 → FeO(OH) + OH", "eV": {"ωB97M-V": 2.79, "PBE0-D3(BJ)": 2.82, "r²SCAN-D4": 3.41, "B2GP-PLYP-D3(BJ)": 1.89, "CCSD(T)": 2.95}, "agreement": "They agree on its sign, and span 1.52 eV (54% of ωB97M-V's).", "of_which_eV": {"zero-point": -0.2, "spin–orbit": 0.0}}, {"dissociative ionisation": "e⁻ + FeO(OH)2 → FeO(OH)⁺ + OH + 2 e⁻", "eV": {"ωB97M-V": 12.55, "PBE0-D3(BJ)": 12.49, "r²SCAN-D4": 12.6, "B2GP-PLYP-D3(BJ)": 12.47, "CCSD(T)": 12.63}, "agreement": "They agree on its sign, and span 0.16 eV (1% of ωB97M-V's).", "of_which_eV": {"zero-point": -0.13, "spin–orbit": 0.0}, "dissociation_energy_of_FeO(OH)2⁺_into_these_in_ωB97M-V_eV": 2.36}, {"dissociative ionisation": "e⁻ + FeO(OH)2 → FeO(OH) + OH⁺ + 2 e⁻", "eV": {"ωB97M-V": 15.77, "PBE0-D3(BJ)": 15.77, "r²SCAN-D4": 16.41, "B2GP-PLYP-D3(BJ)": 14.82, "CCSD(T)": 15.88}, "agreement": "They agree on its sign, and span 1.59 eV (10% of ωB97M-V's).", "of_which_eV": {"zero-point": -0.24, "spin–orbit": 0.0}, "dissociation_energy_of_FeO(OH)2⁺_into_these_in_ωB97M-V_eV": 5.58}, {"dissociative attachment": "e⁻ + FeO(OH)2 → FeO(OH)⁻ + OH", "eV": {"ωB97M-V": 0.58, "PBE0-D3(BJ)": 0.84, "r²SCAN-D4": 1.48, "B2GP-PLYP-D3(BJ)": -0.13, "CCSD(T)": 1.05}, "agreement": "They disagree on its sign, and span 1.61 eV (278% of ωB97M-V's).", "of_which_eV": {"zero-point": -0.2, "spin–orbit": 0.0}, "dissociation_energy_of_FeO(OH)2⁻_into_these_in_ωB97M-V_eV": 3.44}, {"dissociative attachment": "e⁻ + FeO(OH)2 → FeO(OH) + OH⁻", "eV": {"ωB97M-V": 1.09, "PBE0-D3(BJ)": 1.24, "r²SCAN-D4": 1.8, "B2GP-PLYP-D3(BJ)": 0.15, "CCSD(T)": 1.17}, "agreement": "They agree on its sign, and span 1.65 eV (151% of ωB97M-V's).", "of_which_eV": {"zero-point": -0.19, "spin–orbit": 0.0}, "dissociation_energy_of_FeO(OH)2⁻_into_these_in_ωB97M-V_eV": 3.94}, {"ion pair": "e⁻ + FeO(OH)2 → FeO(OH)⁺ + OH⁻ + e⁻", "eV": {"ωB97M-V": 10.85, "PBE0-D3(BJ)": 10.92, "r²SCAN-D4": 10.98, "B2GP-PLYP-D3(BJ)": 10.73, "CCSD(T)": 10.85}, "agreement": "They agree on its sign, and span 0.25 eV (2% of ωB97M-V's).", "of_which_eV": {"zero-point": -0.13, "spin–orbit": 0.0}}]}], "notes": ["In ωB97M-V the lowest dissociative ionisation here is e⁻ + FeO(OH)2 → Fe(OH)2⁺ + O + 2 e⁻, at 11.65 eV. It's the lowest in the other methods too.", "In ωB97M-V the lowest dissociative attachment here is e⁻ + FeO(OH)2 → FeO(OH)⁻ + OH, at 0.58 eV. It's the lowest in the other methods too."]}, "structures": [{"species": "FeO(OH)2", "spin": "quintet", "⟨S²⟩_in_ωB97M-V": 6.06, "spins_relaxed": ["singlet", "triplet", "quintet"], "electronic_energies_of_other_low_spins_over_this_one_eV": {"triplet": {"ωB97M-V": 0.35, "PBE0-D3(BJ)": 0.39, "r²SCAN-D4": 0.23, "B2GP-PLYP-D3(BJ)": 0.33}}, "starts_relaxed": {"by the learned potential": 74, "by DFT": 16}, "in_ωB97X-D3(BJ)": {"parts": [{"part": "Fe", "count": 1, "Hirshfeld_charge_e": 0.64, "Hirshfeld_spin": 3.13}, {"part": "O", "count": 1, "distances_Å": {"Fe–O": 1.586}, "Hirshfeld_charge_e": -0.29, "Hirshfeld_spin": 0.55}, {"part": "OH", "count": 2, "distances_Å": {"Fe–O": 1.758}, "Hirshfeld_charge_e": -0.17, "Hirshfeld_spin": 0.16}], "angles_degrees": {"O–Fe–O": [109, 143]}, "zero_point_energy_eV": 0.807, "harmonic_wavenumbers_cm⁻¹": "154 197 207 382 406 646 681 706 816 999 3913 3916", "atoms_Å": "Fe 0.000 0.000 0.000; O -1.517 0.416 0.202; O 0.357 -1.361 1.054; H -0.287 -1.761 1.642; O 0.720 1.066 -1.198; H 0.239 1.769 -1.639"}}, {"species": "FeO(OH)2⁺", "spin": "quartet", "⟨S²⟩_in_ωB97M-V": 4.39, "spins_relaxed": ["doublet", "quartet", "sextet"], "electronic_energies_of_other_low_spins_over_this_one_eV": {"sextet": {"ωB97M-V": 0.33, "PBE0-D3(BJ)": 0.31, "r²SCAN-D4": 0.48, "B2GP-PLYP-D3(BJ)": -0.3}}, "starts_relaxed": {"by the learned potential": 78, "by DFT": 22}, "in_ωB97X-D3(BJ)": {"parts": [{"part": "Fe", "count": 1, "Hirshfeld_charge_e": 0.85, "Hirshfeld_spin": 3.01}, {"part": "O", "count": 1, "distances_Å": {"Fe–O": 1.601}, "Hirshfeld_charge_e": 0.0, "Hirshfeld_spin": -0.51}, {"part": "OH", "count": 2, "distances_Å": {"Fe–O": 1.688}, "Hirshfeld_charge_e": 0.07, "Hirshfeld_spin": 0.25}], "angles_degrees": {"O–Fe–O": [115, 131]}, "zero_point_energy_eV": 0.759, "harmonic_wavenumbers_cm⁻¹": "141 190 206 252 356 530 584 703 824 906 3767 3779", "atoms_Å": "Fe 0.000 0.000 0.000; O -1.564 0.249 -0.232; O 0.361 -1.147 1.184; H -0.154 -1.710 1.785; O 1.011 0.929 -0.982; H 0.883 1.593 -1.678"}}, {"species": "FeO(OH)2⁻", "spin": "sextet", "⟨S²⟩_in_ωB97M-V": 8.77, "spins_relaxed": ["doublet", "quartet", "sextet"], "electronic_energies_of_other_low_spins_over_this_one_eV": {"quartet": {"ωB97M-V": 0.24, "PBE0-D3(BJ)": 0.28, "r²SCAN-D4": 0.04, "B2GP-PLYP-D3(BJ)": 0.92}}, "starts_relaxed": {"by the learned potential": 56, "by DFT": 17}, "in_ωB97X-D3(BJ)": {"parts": [{"part": "Fe", "count": 1, "Hirshfeld_charge_e": 0.38, "Hirshfeld_spin": 4.01}, {"part": "O", "count": 1, "distances_Å": {"Fe–O": 1.697}, "Hirshfeld_charge_e": -0.61, "Hirshfeld_spin": 0.65}, {"part": "OH", "count": 2, "distances_Å": {"Fe–O": 1.899}, "Hirshfeld_charge_e": -0.38, "Hirshfeld_spin": 0.17}], "angles_degrees": {"O–Fe–O": [116, 122]}, "zero_point_energy_eV": 0.763, "harmonic_wavenumbers_cm⁻¹": "146 155 159 377 393 540 563 660 668 845 3903 3904", "atoms_Å": "Fe 0.000 0.000 0.000; O -1.577 0.536 0.321; O 0.759 -1.491 0.897; H 0.148 -1.874 1.530; O 1.111 0.852 -1.283; H 0.667 1.594 -1.700"}}], "notes_on_the_results": {"doubts": ["ωB97M-V is 0.61 eV from CCSD(T) for e⁻ + FeO(OH)2 → Fe(OH)2 + O⁻ (and over 0.35 eV for 4 more thresholds), so the main value is unsure.", "CCSD(T) is unsure, since its triples move it by 1.04 eV for e⁻ + FeO(OH)2 → Fe(OH)2 + O⁺ + 2 e⁻ (and over 0.6 eV for 5 more thresholds).", "The double hybrid lies 0.95 eV outside the other functionals' range for e⁻ + FeO(OH)2 → FeO(OH) + OH⁺ + 2 e⁻ (and over 0.6 eV for the adiabatic electron affinity and 8 more thresholds). Either side may be wrong, as where one determinant describes a species badly.", "In the reference determinant of B2GP-PLYP-D3(BJ), FeO(OH)2 is a mixture of spins (⟨S²⟩ is 6.60, against 6.00 for a pure quintet), which makes B2GP-PLYP-D3(BJ) less sure.", "The methods disagree on the spin of FeO(OH)2⁺: the sextet is lower in B2GP-PLYP-D3(BJ), by up to 0.30 eV. The relaxed FeO(OH)2⁺ is taken as the quartet in every method.", "In ωB97M-V, FeO(OH)2⁺ is a mixture of spins (⟨S²⟩ is 4.39, against 3.75 for a pure quartet), and no energy is corrected for that.", "In the reference determinant of CCSD(T), Fe(OH)2⁻ is a mixture of spins (⟨S²⟩ is 4.26, against 3.75 for a pure quartet), which makes CCSD(T) and B2GP-PLYP-D3(BJ) less sure.", "The quartet of FeO(OH) lies too close to its sextet to be sure of its spin.", "In the reference determinant of CCSD(T), FeO(OH)⁺ is a mixture of spins (⟨S²⟩ is 6.53, against 6.00 for a pure quintet), which makes CCSD(T) and B2GP-PLYP-D3(BJ) less sure.", "In B2GP-PLYP-D3(BJ), FeO(OH)⁺ slid away from the electronic state that it started in.", "In ωB97M-V, FeO(OH)2⁺ at the neutral's structure is a mixture of spins (⟨S²⟩ is 4.41, against 3.75 for a pure quartet), and no energy is corrected for that.", "In the reference determinant of B2GP-PLYP-D3(BJ), FeO(OH)2⁻ at the neutral's structure is a mixture of spins (⟨S²⟩ is 4.17, against 3.75 for a pure quartet), which makes B2GP-PLYP-D3(BJ) less sure.", "In ωB97M-V, FeO(OH)2 at the anion's structure is a mixture of spins (⟨S²⟩ is 6.67, against 6.00 for a pure quintet), and no energy is corrected for that."]}, "run_times": ["search over shapes, conformers and spins, with the learned potential OrbMol-v2, 3 runs (4 to 6 atoms): 17 to 34 s each on 4 vCPUs (AMD EPYC).", "ωB97X-D3(BJ) relaxations of a neutral species, with its vibrations, and its single points in four functionals and with spin–orbit coupling, and its ions at that structure, its Hartree–Fock orbitals and its dipole in small fields, in PySCF, 5 runs (1 to 6 atoms): 21 to 1,544 s each on 4 vCPUs (AMD EPYC).", "CCSD(T) in a quadruple-zeta basis, in PySCF, 6 runs (6 atoms): 358 to 735 s each on 16 vCPUs (AMD EPYC, Intel Xeon).", "search over the ions' shapes, conformers and spins, with the learned potential OrbMol-v2, 3 runs (4 to 6 atoms): 26 to 72 s each on 4 vCPUs (AMD EPYC).", "ωB97X-D3(BJ) relaxations of a cation, with its vibrations, and its single points in four functionals and with spin–orbit coupling, in PySCF, 5 runs (1 to 6 atoms): 7 to 1,694 s each on 4 vCPUs (AMD EPYC).", "ωB97X-D3(BJ) relaxations of an anion, with its vibrations, and its single points in four functionals and with spin–orbit coupling, in PySCF, 5 runs (1 to 6 atoms): 10 to 1,560 s each on 4 vCPUs (AMD EPYC).", "CCSD(T) in a quadruple-zeta basis, in PySCF, 12 runs (4 to 5 atoms): 200 to 401 s each on 8 vCPUs (AMD EPYC, Intel Xeon).", "CCSD(T) in a quadruple-zeta basis, in PySCF, 6 runs (1 to 2 atoms): 5 to 10 s each on 4 vCPUs (AMD EPYC)."]}